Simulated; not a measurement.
{"formula": "LiCeSi2", "space_group": "Pnma", "property": "altermagnetism and spin splitting", "method": {"name": "r²SCAN", "program": "dft", "known_error": "Its classing of a given order agreed with a second analysis for all 137 antiferromagnets in our tests, so it is as sure as the calculated order and structure."}, "notes": ["The remaining notes are on the crystal's structure and ground state.", "r²SCAN leaves the 4f electron of trivalent Ce at the Fermi level, which can make an insulator a metal. A partly filled 4f shell has several states in r²SCAN, and a calculation can end in one that is up to 0.1 eV per atom above the lowest.", "r²SCAN can give a metal moments that are too large, or that the real one lacks, and can choose the wrong order."], "structure": {"cell": {"a": 7.781, "b": 3.877, "c": 10.629}, "sites": [["Li", "4c", 0.0045, 0.25, 0.109], ["Ce", "4c", 0.3632, 0.25, 0.8653], ["Si", "4c", 0.2707, 0.25, 0.5734], ["Si", "4c", 0.3336, 0.25, 0.1792]], "relaxed_in": "r²SCAN", "starting_structure": "a calculated one from the Materials Project"}, "values": {"is_altermagnet": false, "largest_spin_moment_within_a_sphere_μB": 0.95}, "ground_state": {"method": "r²SCAN", "program": "dft", "energy_above_hull_meV_per_atom": 0, "magnetic_order": "antiferromagnetic"}, "notes_on_the_results": {"notes": ["In the calculated order, spins are opposed in all of the Ce–Ce pairs at 3.88 Å and in half at 4.06 Å. The real crystal's pattern can be another.", "It isn't an altermagnet, since a translation takes one spin's atoms to the other's, which makes the two spins' bands the same at every k-point. None of the orders that were searched is one."]}}